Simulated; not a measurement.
{"formula": "InSb3", "space_group": "Cmcm", "property": "Bader charges", "method": {"name": "r²SCAN+rVV10, with Bader's analysis of the density", "program": "our DFT code", "known_error": "In our tests on over 100 crystals, our DFT code's and VASP's mean charges of an element differed by 0.01 e in the median, and by about 0.3 e at most, in perchlorates, where our DFT code's match a calculation with all the electrons."}, "notes": ["A Bader charge is not an oxidation state: in a salt it's usually smaller, and in an alloy it also counts how the atoms share the space.", "Our own script averages the atoms' charges, and gives any maximum of the density on a bond between two like atoms of a non-metal or metalloid to those atoms.", "Electrons between the atoms, as in an electride, count as an atom's unless the density has a maximum there.", "The values leave out spin–orbit coupling."], "structure": {"cell": {"a": 8.662, "b": 8.976, "c": 6.017}, "sites": [["In", "4c", 0, 0.2319, 0.25], ["Sb", "4c", 0, 0.7292, 0.25], ["Sb", "8g", 0.2414, 0.5126, 0.25]], "relaxed_in": "r²SCAN+rVV10", "starting_structure": "a calculated one from the Alexandria database"}, "values": {"mean_charges_e": {"In": 0.49, "Sb": -0.16}, "mean_basin_volumes_Å3": {"In": 24.1, "Sb": 31.0}}, "ground_state": {"method": "r²SCAN+rVV10", "program": "our DFT code", "energy_above_hull_meV_per_atom": 73, "magnetic_order": "none"}, "run_times": {"this_property": ["Our DFT code, r²SCAN+rVV10 single point with Bader charges (8 atoms, 360 k-points): 47 s on 4 vCPUs (Intel Xeon)."]}}